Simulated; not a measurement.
{"formula": "NaLi2CuBr4", "space_group": "I-42m", "property": "point defect", "of": {"defect": "Mg on Li's site"}, "method": {"name": "r²SCAN+rVV10 supercell at one k-point, searched from several starting structures in PBEsol, corrected for its size, and set against HSE06's band edges", "program": "VASP 6.6.1, with our DFT code for the band edges and the permittivity, and pydefect 0.10.1 for the correction"}, "notes": ["Charges from +1 to −1 were calculated, in a supercell of 48 atoms whose images lie 11.1 Å apart. There, at one mean-value k-point, away from Γ, VASP relaxed eleven defect structures with PBEsol, and then, with r²SCAN+rVV10, the best at each charge that the defect held. A relaxation stops, often at its first step in the second functional, once it is predicted to gain under 4 meV more in the first or 8 meV in the second, and that gain is counted. One that runs out of steps may have up to 50 meV left. The size correction (after Kumagai and Oba) uses a static permittivity of 4.7.", "The remaining notes are on the crystal's structure and ground state.", "r²SCAN binds monovalent Cu in halides too weakly against divalent Cu and the metal, by 0.3 to 0.5 eV for each Cu atom in our tests against measurement. So it makes the real CuCl, CuBr and CuI unstable, and halides with less Cu too stable.", "r²SCAN+rVV10 puts Cu's and Ag's filled d levels too high, so such a compound's gap is typically 1 to 2 eV too narrow, and can close."], "caution": "Some of these results are doubtful; see the notes after them.", "values": {"host_band_gap_eV": 4.03, "stable_charges": [1, 0, -1], "transition_levels": [{"charges": "+1/0", "above_valence_band_eV": 3.12, "below_conduction_band_eV": 0.91}, {"charges": "0/-1", "above_valence_band_eV": 3.13, "below_conduction_band_eV": 0.9}], "formation_energy_with_fermi_level_at_valence_band_top_eV": {"+1": -0.06, "0": 3.06, "-1": 6.19}, "formation_energy_with_fermi_level_in_mid_gap_eV": 1.95, "growth_for_these_energies": {"chemical_potentials_from_elements_at_0_K_eV": {"Mg": -3.73, "Li": -2.76}, "in_equilibrium_with": ["the phases into which the crystal would decompose, in its place", "elemental Cu", "solid Cu₃Br₄ from OQMD", "solid LiBr from the Materials Project", "solid Li₆MgBr₈ from the Materials Project"]}, "unpaired_electrons": {"+1": 0, "0": 1, "-1": 0}, "capture_of_a_carrier": {"charge_before": 0, "captures": "hole", "zero_phonon_line_eV": 3.12, "relaxation_energy_eV": 1.79, "mean_phonon_energy_meV": 18, "huang_rhys_factor": 99.9, "classical_barrier_to_nonradiative_capture_eV": 0.25, "emission_peak_if_radiative_eV": 1.33, "emission_width_at_300_K_eV": 0.73}}, "structure": {"cell": {"a": 6.039, "c": 11.353}, "sites": [["Na", "2a", 0, 0, 0], ["Li", "4d", 0, 0.5, 0.25], ["Cu", "2b", 0, 0, 0.5], ["Br", "8i", 0.2263, 0.2263, 0.3675]], "relaxed_in": "r²SCAN+rVV10", "starting_structure": "a calculated one from the Alexandria database"}, "ground_state": {"method": "r²SCAN+rVV10", "program": "our DFT code", "energy_above_hull_meV_per_atom": 66, "magnetic_order": "none"}, "notes_on_the_results": {"notes": ["Aligned by the mean electrostatic potential, HSE06's valence-band top lies 1.13 eV below r²SCAN+rVV10's, and its conduction-band bottom 0.26 eV above r²SCAN+rVV10's, whose gap is 2.64 eV with the supercell's settings. Unless it is said below, a deep level stays put while those edges move, so its depth changes by that edge's shift.", "At a charge of +1, it has 4 Br at 2.52 Å, where Li had 4 Br at 2.53 Å. At a charge of 0, with one unpaired electron and 36% of the atoms' spin on one Cu, it has 4 Br at 2.59 to 2.69 Å and 1 Cu at 2.60 Å, where Li had 4 Br at 2.53 Å, and lies 0.6 Å off the site, and one Cu atom has moved 1.4 Å towards the defect's site. At a charge of −1, it has 1 Cu at 2.41 Å and 4 Br at 2.69 to 2.89 Å, where Li had 4 Br at 2.53 Å, and lies 0.8 Å off the site, and one Cu atom has moved 1.6 Å towards the defect's site.", "By these energies the crystal can't form from Br₂ at 1000 K and 1 bar (−1.08 eV for Br), so, of the growths that its competing phases allow, the one that needs the least of that gas is taken, whether or not it is the best. These energies put the crystal 66 meV per atom above its competing phases of other formulas, so it is taken as level with them, which narrows the chemical potentials' range or fixes them.", "At a charge of 0 the defect can capture a hole from the valence-band top, which frees 3.12 eV. The atoms then move, by 13.5 amu^½ Å in mass-weighted distance, and give 1.79 eV to phonons, so the emission peaks at 1.33 eV. Of that relaxation, 0.27 eV is the correction for the cell's size, mostly for the ions' polarisation beyond it. The motion and its forces are only those within the cell. By the forces that set off that motion, the phonons' mean energy is 18 meV, and so the Huang–Rhys factor is 100. That makes the band 0.42 eV wide at half its height in the cold, and 0.73 eV at 300 K. The two states' parabolas cross 0.25 eV up, which is the classical barrier to capture without light. Any error in HSE06's gap passes into these energies. Stiff modes rule the phonons' mean energy, so the Huang–Rhys factor is a lower bound. The hole is taken from its band's edge, though by this method it first traps itself in this crystal, by 0.38 eV, which would lower the zero-phonon line by as much. In our tests in GaN, this method's emission peaks were 0.15 to 0.9 eV too low.", "At a charge of −1 at least one starting structure didn't settle, or rearranged the whole cell, and is left out.", "With the Fermi level less than 0.06 eV above the valence-band top its energy is below zero, so it would form until it had pushed the Fermi level back. No growth is in equilibrium with so unstable a crystal. Its own atoms' chemical potentials are on average 0.07 eV higher than those that are used, and one element's may be many times that, which would shift the formation energies, but not the levels.", "The charge 0 is stable by only 0.01 eV, which is within this method's error, so it may not be stable at all. Only the nearest neighbours are listed, so longer bonds may be left out. HSE06 often makes so wide a gap too narrow, by a few tenths of an eV or, in the widest, by over 2 eV, so levels may lie further from one edge or both than is given, and one just inside the true gap may be missed. The edges' error also passes into the formation energies of charged states, and of those with a shallow or localised carrier."], "on_the_method": {"known_error": "Twenty donors' levels were 0.15 eV from measured ones on average, but the seven deeper than 0.1 eV were 0.4 off and the worst 1.4; formation energies were 0.5 eV off for Schottky and Frenkel pairs, nearly all in halides, and a like calculation of neutral oxygen vacancies was 0.8 eV off."}}, "run_times": {"this_property": ["Our DFT code, r²SCAN single point, 2 runs (8 atoms): 10 s (75 k-points) and 13 s (200 k-points) on 4 vCPUs (Intel Xeon).", "Our DFT code, r²SCAN single point with band energies, 3 runs (8 atoms): from 11 s (75 k-points, bands at 3 k-points) to 16 s (75 k-points, bands at 49 k-points) on 4 vCPUs (Intel Xeon), summing to 40 s.", "Our DFT code, HSE06 single point (8 atoms, 75 k-points): 33 s on 16 vCPUs (Intel Xeon).", "Our DFT code, r²SCAN DFPT Γ-point phonons, permittivity and Born charges with their ground state (8 atoms, 75 k-points, further k-points of its own for the field's response): 25 s on 16 vCPUs (Intel Xeon).", "pydefect, finite-size charge corrections, 12 runs: 2 s each on 4 vCPUs (Intel Xeon), summing to 24 s.", "Its runs, timed or not, include those on the perfect crystal, and any on an element, but not those behind its hull of competing phases."]}}